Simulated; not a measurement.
{"formula": "Zn(N3)2", "space_group": "P2_1/c", "property": "refractive index and optical absorption", "method": {"name": "r²SCAN+rVV10 by independent particles, moved to HSE06's gap, without excitons, local fields, phonons or spin–orbit coupling", "program": "dft", "known_error": "In our tests on 54 crystals with direct gaps over 1.2 eV, it missed the refractive index measured below the gap by 3% on average, while Abbe numbers were about a quarter too high, and absorption near the edge was often only half the measured."}, "notes": ["Local fields would lower the index and the absorption most for light polarised perpendicular to its chains.", "Coordinates of k are in the reciprocal axes of the conventional cell.", "The remaining notes are on the crystal's structure and ground state.", "r²SCAN makes azides too stable beside N₂. So an azide can seem stable though the real one would release energy by giving off N₂.", "The gap in r²SCAN+rVV10 is typically 20 to 30% too narrow, by our tests."], "structure": {"cell": {"a": 3.434, "b": 16.054, "c": 7.274, "beta": 111.31}, "sites": [["Zn", "4e", 0.0559, 0.0847, 0.1026], ["N", "4e", 0.1604, 0.5378, 0.6741], ["N", "4e", 0.1965, 0.74, 0.6392], ["N", "4e", 0.2962, 0.7016, 0.2325], ["N", "4e", 0.3633, 0.0961, 0.5355], ["N", "4e", 0.3938, 0.6386, 0.3318], ["N", "4e", 0.4065, 0.5677, 0.8234]], "relaxed_in": "r²SCAN+rVV10", "starting_structure": "a calculated one from the Materials Project"}, "values": {"refractive_index_at_long_wavelengths": 1.9, "electronic_permittivity": 3.6, "refractive_index_at_589_nm": 1.95, "refractive_index_at_589_nm_by_polarisation": {"at 19° from a": 1.55, "along b": 2.04, "at 40° from c": 2.19}, "birefringence_at_long_wavelengths": 0.589, "birefringence_at_589_nm": 0.646, "abbe_number": 25, "onset_of_direct_absorption_at_1_per_μm_eV": 5.29, "onset_above_band_gap_eV": 0.38, "onset_of_direct_absorption_at_10_per_μm_eV": 5.31, "direct_absorption_at_589_nm_per_μm": 0, "efficiency_of_an_ideal_solar_cell_0.5_μm_thick_by_direct_absorption_percent": 0.0}, "ground_state": {"method": "r²SCAN+rVV10", "program": "dft", "energy_above_hull_meV_per_atom": 405, "magnetic_order": "none"}, "notes_on_the_results": {"notes": ["Every transition is moved up by 1.04 eV, which makes the least direct gap 5.29 eV, as in HSE06. The band gap in HSE06 is 4.91 eV, and without phonons nothing is absorbed between the two.", "The transition across r²SCAN+rVV10's least direct gap, at a point near k = (0.47, 0.17, −0.64), is weak: its Kane energy 2|p|²/m is 0.12 eV, as a mean over polarisations. Several states lie at each end, and the Kane energy is summed over those at one end. The first transition at that point whose mean Kane energy is 1 eV or more lies 0.25 eV higher. But absorption is strong just above that gap, so the transition across the least direct gap doesn't describe the edge.", "Up to 12 eV, the mean ε₂, smoothed, has peaks of 4.2 at 5.6 eV and 11 at 6.9 eV.", "The onsets share the error of HSE06's gap. In our tests on crystals other than halides to which it gave 4 to 6 eV, HSE06 missed 14 measured band gaps by 0.4 eV on average, nearly always too narrow, and 28 edges of absorption by as much, either way."]}, "run_times": {"this_property": ["HSE06 single point with band energies (28 atoms, 18 k-points, bands at 5 k-points): 2.0 min on 16 vCPUs (AMD EPYC).", "r²SCAN+rVV10 single point with independent-particle optics, 2 runs (28 atoms, 48 k-points): 18 s (1 k-point for the optics, 48 empty bands) and 4.1 min (82 empty bands) on 16 vCPUs (AMD EPYC).", "Together these used 1.7 vCPU-hours."]}}